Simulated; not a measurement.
{"formula": "Co2O(PO4)", "space_group": "I4_1/amd", "property": "shifts of the vibrations at Γ with pressure", "method": {"name": "harmonic modes at Γ, from force constants by displacements in r²SCAN+U, in cells with 2% less and more volume, with the shape and atoms relaxed, in the same magnetic order", "program": "The DFT code, with our own scripts for the modes and their slopes", "known_error": "In our only test on a metal, Sb, the slope was nearly twice the measured one, while in 14 insulators without moments, half of 62 measured slopes, all under 10 cm⁻¹ per GPa, were met within 0.4."}, "notes": ["A Grüneisen parameter is −d ln ν/d ln V, and a slope is that times the frequency over the bulk modulus, both at zero pressure and 0 K.", "In our tests, two codes' Grüneisen parameters differed by up to 0.15 for lines above 170 cm⁻¹, and mostly by up to 0.4 for those from 90 to 150, and none under 90 was compared. For a line near 90 cm⁻¹ that pressure softens fast, they were −5.9 and −4.4.", "In our tests on 20 non-magnetic metals in r²SCAN, 1.5 times the k-points along each axis changed the highest line's Grüneisen parameter by 3% or less in 18, and by 10 and 14% in the other two.", "The k-points can move a metal's low modes far: in our tests a denser mesh raised one by half in one metal, and made a large imaginary one real in another.", "The remaining notes are on the crystal's structure and ground state.", "A real form can lie above another if it is made at high pressure or temperature. DFT can also misrank two forms, as r²SCAN puts rutile above anatase, and hcp Co above bcc.", "r²SCAN+U can choose the wrong magnetic order, or give one to a crystal that really has none."], "caution": "Some of these results are doubtful; see the notes after them.", "values": {"highest_mode_slope_cm-1_per_GPa": 6.2, "highest_mode_gruneisen_parameter": 0.95, "least_gruneisen_parameter_of_modes_from_50_cm-1": null, "modes": [{"frequency_cm-1": 63, "symmetry": "Eg", "allowed_in": "Raman", "gruneisen_parameter": null, "slope_cm-1_per_GPa": null, "kinetic_energy_and_motion": "O 96%; turns PO₄ groups"}, {"frequency_cm-1": 113, "symmetry": "Eu", "allowed_in": "infrared", "gruneisen_parameter": -3.3, "slope_cm-1_per_GPa": -2.3, "kinetic_energy_and_motion": "O 67%, Co 32%; turns PO₄ groups"}, {"frequency_cm-1": 155, "symmetry": "A2u", "allowed_in": "infrared", "gruneisen_parameter": 12.6, "slope_cm-1_per_GPa": 12.2, "kinetic_energy_and_motion": "Co 56%, O 32%"}, {"frequency_cm-1": 160, "symmetry": "B1g", "allowed_in": "Raman", "gruneisen_parameter": 3.8, "slope_cm-1_per_GPa": 3.8, "kinetic_energy_and_motion": "O 76%, P 24%; shifts PO₄ groups"}, {"frequency_cm-1": 161, "symmetry": "Eu", "allowed_in": "infrared", "gruneisen_parameter": 2.2, "slope_cm-1_per_GPa": 2.2, "kinetic_energy_and_motion": "Co 98%"}, {"frequency_cm-1": 176, "symmetry": "B1u", "allowed_in": "neither Raman nor infrared", "gruneisen_parameter": 1.0, "slope_cm-1_per_GPa": 1.1, "kinetic_energy_and_motion": "Co 92%"}, {"frequency_cm-1": 220, "symmetry": "A1u", "allowed_in": "neither Raman nor infrared", "gruneisen_parameter": 1.84, "slope_cm-1_per_GPa": 2.5, "kinetic_energy_and_motion": "Co 98%"}, {"frequency_cm-1": 221, "symmetry": "Eg", "allowed_in": "Raman", "gruneisen_parameter": null, "slope_cm-1_per_GPa": null, "kinetic_energy_and_motion": "O 96%"}, {"frequency_cm-1": 236, "symmetry": "Eu", "allowed_in": "infrared", "gruneisen_parameter": 1.2, "slope_cm-1_per_GPa": 1.8, "kinetic_energy_and_motion": "Co 65%, O 34%"}, {"frequency_cm-1": 247, "symmetry": "B2u", "allowed_in": "neither Raman nor infrared", "gruneisen_parameter": 1.52, "slope_cm-1_per_GPa": 2.4, "kinetic_energy_and_motion": "Co 94%"}, {"frequency_cm-1": 265, "symmetry": "A2g", "allowed_in": "neither Raman nor infrared", "gruneisen_parameter": 0.83, "slope_cm-1_per_GPa": 1.4, "kinetic_energy_and_motion": "O 100%; turns PO₄ groups"}, {"frequency_cm-1": 275, "symmetry": "Eg", "allowed_in": "Raman", "gruneisen_parameter": null, "slope_cm-1_per_GPa": null, "kinetic_energy_and_motion": "O 75%, P 25%; shifts PO₄ groups"}, {"frequency_cm-1": 308, "symmetry": "A2u", "allowed_in": "infrared", "gruneisen_parameter": 0.82, "slope_cm-1_per_GPa": 1.6, "kinetic_energy_and_motion": "Co 82%, O 18%"}, {"frequency_cm-1": 335, "symmetry": "Eu", "allowed_in": "infrared", "gruneisen_parameter": 2.16, "slope_cm-1_per_GPa": 4.5, "kinetic_energy_and_motion": "O 49%, Co 35%, P 16%; stretches Co–O"}, {"frequency_cm-1": 341, "symmetry": "A1g", "allowed_in": "Raman", "gruneisen_parameter": -0.29, "slope_cm-1_per_GPa": -0.6, "kinetic_energy_and_motion": "O 100%; bends PO₄ groups"}, {"frequency_cm-1": 350, "symmetry": "B2u", "allowed_in": "neither Raman nor infrared", "gruneisen_parameter": 0.33, "slope_cm-1_per_GPa": 0.7, "kinetic_energy_and_motion": "O 55%, Co 45%"}, {"frequency_cm-1": 376, "symmetry": "B1u", "allowed_in": "neither Raman nor infrared", "gruneisen_parameter": 1.6, "slope_cm-1_per_GPa": 3.8, "kinetic_energy_and_motion": "O 92%; turns PO₄ groups"}, {"frequency_cm-1": 381, "symmetry": "B2u", "allowed_in": "neither Raman nor infrared", "gruneisen_parameter": 1.02, "slope_cm-1_per_GPa": 2.4, "kinetic_energy_and_motion": "Co 60%, O 40%"}, {"frequency_cm-1": 402, "symmetry": "B1g", "allowed_in": "Raman", "gruneisen_parameter": 4.44, "slope_cm-1_per_GPa": 11.2, "kinetic_energy_and_motion": "O 97%; stretches Co–O"}, {"frequency_cm-1": 440, "symmetry": "Eu", "allowed_in": "infrared", "gruneisen_parameter": 1.86, "slope_cm-1_per_GPa": 5.1, "kinetic_energy_and_motion": "O 87%; stretches Co–O"}, {"frequency_cm-1": 476, "symmetry": "A2u", "allowed_in": "infrared", "gruneisen_parameter": 4.56, "slope_cm-1_per_GPa": 13.6, "kinetic_energy_and_motion": "O 97%; stretches Co–O"}, {"frequency_cm-1": 487, "symmetry": "B2g", "allowed_in": "Raman", "gruneisen_parameter": 0.64, "slope_cm-1_per_GPa": 2.0, "kinetic_energy_and_motion": "O 100%; bends PO₄ groups"}, {"frequency_cm-1": 529, "symmetry": "A2u", "allowed_in": "infrared", "gruneisen_parameter": 0.94, "slope_cm-1_per_GPa": 3.1, "kinetic_energy_and_motion": "O 52%, P 40%; bends PO₄ groups"}, {"frequency_cm-1": 540, "symmetry": "A1u", "allowed_in": "neither Raman nor infrared", "gruneisen_parameter": 0.94, "slope_cm-1_per_GPa": 3.2, "kinetic_energy_and_motion": "O 98%; bends PO₄ groups"}, {"frequency_cm-1": 544, "symmetry": "B1g", "allowed_in": "Raman", "gruneisen_parameter": 0.31, "slope_cm-1_per_GPa": 1.1, "kinetic_energy_and_motion": "O 62%, P 38%; bends PO₄ groups"}, {"frequency_cm-1": 605, "symmetry": "Eg", "allowed_in": "Raman", "gruneisen_parameter": 0.55, "slope_cm-1_per_GPa": 2.1, "kinetic_energy_and_motion": "O 73%, P 27%; bends PO₄ groups"}, {"frequency_cm-1": 608, "symmetry": "Eu", "allowed_in": "infrared", "gruneisen_parameter": 0.55, "slope_cm-1_per_GPa": 2.1, "kinetic_energy_and_motion": "O 67%, P 28%; bends PO₄ groups"}, {"frequency_cm-1": 991, "symmetry": "Eg", "allowed_in": "Raman", "gruneisen_parameter": 0.93, "slope_cm-1_per_GPa": 5.8, "kinetic_energy_and_motion": "O 60%, P 40%; stretches P–O antisymmetrically"}, {"frequency_cm-1": 1001, "symmetry": "B1g", "allowed_in": "Raman", "gruneisen_parameter": 0.97, "slope_cm-1_per_GPa": 6.1, "kinetic_energy_and_motion": "O 64%, P 36%; stretches P–O antisymmetrically"}, {"frequency_cm-1": 1001, "symmetry": "A2u", "allowed_in": "infrared", "gruneisen_parameter": 0.97, "slope_cm-1_per_GPa": 6.1, "kinetic_energy_and_motion": "O 66%, P 34%; stretches P–O antisymmetrically"}, {"frequency_cm-1": 1008, "symmetry": "B2u", "allowed_in": "neither Raman nor infrared", "gruneisen_parameter": 0.86, "slope_cm-1_per_GPa": 5.4, "kinetic_energy_and_motion": "O 99%; stretches P–O symmetrically"}, {"frequency_cm-1": 1011, "symmetry": "A1g", "allowed_in": "Raman", "gruneisen_parameter": 0.83, "slope_cm-1_per_GPa": 5.2, "kinetic_energy_and_motion": "O 100%; stretches P–O symmetrically"}, {"frequency_cm-1": 1037, "symmetry": "Eu", "allowed_in": "infrared", "gruneisen_parameter": 0.95, "slope_cm-1_per_GPa": 6.2, "kinetic_energy_and_motion": "O 60%, P 40%; stretches P–O antisymmetrically"}], "bulk_modulus_GPa": 160, "percent_change_of_axes_for_1_percent_of_volume": {"a": 0.22, "c": 0.57}}, "structure": {"origin_choice": 2, "cell": {"a": 5.371, "c": 12.039}, "sites": [["Co", "8c", 0, 0, 0], ["P", "4b", 0, 0.25, 0.375], ["O", "4a", 0, 0.75, 0.125], ["O", "16h", 0, 0.0098, 0.3059]], "relaxed_in": "r²SCAN+U (U = 2.3 eV on Co)", "starting_structure": "a calculated one from the Materials Project"}, "ground_state": {"method": "r²SCAN+U", "program": "dft", "energy_above_hull_meV_per_atom": 43, "magnetic_order": "antiferromagnetic"}, "notes_on_the_results": {"notes": ["The lines at 63, 221 and 275 cm⁻¹ move too unevenly on the two sides to have a single slope. Squeezing and stretching give Grüneisen parameters of −0.11 and −7.50 at 63 cm⁻¹; 9.21 and 5.52 at 221 cm⁻¹; −2.24 and −0.14 at 275 cm⁻¹. Any other figure for such a line is the mean of the two sides', and counts as no value.", "If it's really a metal, free electrons largely hide the infrared lines.", "A separate calculation of its harmonic spectrum, by frozen waves, found no imaginary mode at its own wavevectors.", "The remaining notes are on the crystal's structure and ground state.", "Another structure of this formula, one from the Materials Project in space group C2/c, lies 23 meV per atom below the crystal.", "The crystal comes out as a metal with its U, which suits insulators: a U favours moments, and an order of charges or orbitals that would open a gap can be missed."]}, "run_times": {"this_property": ["r²SCAN+U relaxation in a fixed cell, 5 runs (16 atoms, 512 k-points, spin-polarised): from 22 s (1 step) to 45 s (3 steps) on 16 vCPUs (AMD EPYC), summing to 2.7 min.", "r²SCAN+U finite-difference Γ-point phonons with their ground state, 3 runs (16 atoms, 512 k-points, spin-polarised): 38 to 72 min each on 16 vCPUs, summing to 2.5 h.", "Together these used 41 vCPU-hours."]}}